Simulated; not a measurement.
{"subject": "InSb with Ga on 3.12% of the In sites (4.5×10²⁰ cm⁻³)", "series": ["Dopants on 3.12% of the In sites of InSb (4.5×10²⁰ cm⁻³)", "Ga on In in InSb"], "host": {"name": "InSb", "space_group": "F-43m", "conventional_vectors_ang": {"a": [6.521, 0.0, 0.0], "b": [0.0, 6.521, 0.0], "c": [0.0, 0.0, 6.521]}, "about": "Its lattice was relaxed beforehand in our DFT code, with r²SCAN+rVV10.", "conduction_edge_at": "Γ", "valence_edge_at": "Γ"}, "cell": {"about": "One neutral dopant in a periodic cell with the undoped lattice, so the dopants form an ordered array, all of them substitutional, with no pairs, clusters or compensating defects. It doesn't show whether so much can be dissolved, or how much of it would be active in a real sample. In particular, one neutral dopant can't form a negative DX centre by taking another's electron.", "formula": "In31Sb32Ga", "nearest_dopants_apart_ang": 13.0, "vectors_ang": [[13.041, 0.0, 0.0], [0.0, 13.041, 0.0], [0.0, 0.0, 13.041]]}, "structure": {"method": "r²SCAN in VASP 6.6.1 (our patched build), on a k-mesh of 3×3×3, through Γ, with our own optimiser. PBEsol first relaxed 6 starts with no symmetry in a cell of 64 atoms: the dopant on its site, with its neighbours moved out or in, with a bond broken in either of two ways, and shaken. r²SCAN then relaxed the lowest few there, each with the symmetry that it nearly had, and the best once more with no symmetry and a bond stretched. A form with less symmetry is taken only if it's lower by about 0.03 eV. In r²SCAN, a dopant whose valence differs from the replaced atom's began with a moment, and unless one is given lost it, or was lower without it. A hybrid's own relaxation, which wasn't run, might trap a carrier that this leaves free.", "site": "In site, beside 4 Sb", "point_group": "-43m", "keeps_the_site's_symmetry": true, "dopant's_move_ang": 0.0, "bonds_ang": ["Sb 2.684", "Sb 2.684", "Sb 2.684", "Sb 2.684"], "the_replaced_atom's_bonds_ang": ["Sb 2.824", "Sb 2.824", "Sb 2.824", "Sb 2.824"], "atoms_near_the_dopant_ang": ["Ga 0.000 0.000 0.000", "Sb -1.550 1.549 -1.549", "Sb -1.550 -1.549 1.550", "Sb 1.549 1.549 1.550", "Sb 1.549 -1.549 -1.549"]}, "lattice_strain": {"method": "r²SCAN in VASP 6.6.1 (our patched build): the doped cell's stress, less the undoped cell's and corrected for the plane waves' cutoff and the forces left on its atoms, over the host's stiffness. This is the strain that would free the cell, to first order, averaged over the dopant's orientations. It includes the free carriers' own effect. The bands below are at the undoped lattice, and the gap's further change is the undoped host's under this strain, in r²SCAN.", "known_error": "Against measured lattices, for 17 dopants in Si, Ge, diamond, GaAs, GaSb and two oxides, the median error in the strain over the dopants' density was 0.25 Å³, or 9%, with every sign right, which passed our check. In those oxides, Nb's in SrTiO₃ was 1% too large, and Sn's in In₂O₃ 37% too small. It has no layered host.", "mean_linear_strain_percent": -0.2, "linear_strain_over_the_dopants'_density_ang3": -4.43, "gap's_further_change_eV": 0.036}, "bands": {"method": "Each method is a self-consistent run in VASP 6.6.1 (our patched build) on the structure above, with a Gaussian smearing of 0.08 eV and no spin–orbit coupling. Our own script unfolds its orbitals by projecting them on the host's Bloch states. A doped cell's band edge is where most of the weight of the host's edge state has gone, so the dopant's own states may lie in the gap beyond it. Where the dopant splits degenerate states, an edge or valley is the mean of those that fold onto one k-point of the cell. Changes are from the same cell with no dopant, and an edge's own shift is against the mean potential at the cores of the host's atoms beyond the dopant's neighbours. A share on an atom is that of the weight within all the atoms' spheres. Carriers count as free where over half of their orbital (or 35%, if that gives a whole number of them) lies on the host's few states nearest the edge, or nearly all on its nearest dozen, and the edge itself holds some. Two filled orbitals that share one such state evenly count as one. The plane waves reach 430 eV, with the PAW files Ga_d_GW, In_d_GW and Sb_GW. The array folds host states near the conduction edge onto each other, and the dopant's self-consistent potential mixes them. The scattering potential is the root-mean-square matrix element between those that first become nearly level, about 0.74 eV from the edge and 0.83 Å⁻¹ apart, times the cell's volume. Where a second band is nearly level at the same wavevector, the mean includes the element with it too, which may be zero by symmetry. In the Born approximation the rate of scattering between them goes as its square. It isn't a mobility, and says nothing of scattering between other states. It's left out where the dopant mixes them strongly with further levels.", "known_error": "For 11 isovalent dopants in tetrahedral hosts and In₂O₃, HSE06's change of gap, with the lattice free, always had the measured sign, and a median error of 0.02 eV, or 18% (15 to 34% in the meta-GGAs). It missed our check on the differences between one host's dopants. In our tests on F in ZnO and Al in Si, a cutoff of 620 eV with finer grids moved the meta-GGAs' change of gap, Fermi level and mass by at most 1%. For Al in 54 atoms of Si, a finer k-mesh moved HSE06's by 3%, 1% and under 1%. The array's shape matters. For 147 dopants in two shapes of cell, scaled to one concentration, r²SCAN's change of gap differed by a median of 0.012 eV (28% of it), and for one in ten by over 0.04 eV, or more than its own size. ", "HSE06, a screened hybrid": {"k_mesh": "2×2×2, shifted off Γ", "spin": "It was run without spin.", "outcome": "It gives no free carriers.", "undoped_gap_eV": 0.323, "gap_change_eV": -0.04, "conduction_edge": {"shift_eV": -0.046, "weight_kept_percent": 99, "on_the_dopant_percent": 2.3}, "valence_edge": {"shift_eV": -0.006, "weight_kept_percent": 100, "on_the_dopant_percent": 0.4}, "gap_between_the_cell's_filled_and_empty_bands_at_the_k_points_run_eV": 0.282, "conduction_band_at_the_level_that_one_electron_for_each_dopant_would_reach": {"slope_over_the_undoped_band's": 1.0, "at_each_pair_of_k_points": [1.0, 1.0], "with_only_the_seven_nearest_put_down_to_the_array": 1.0, "with_the_array's_own_slowing": 1.0, "weight_kept_percent": 99, "on_the_dopant_percent": 2.7, "mostly_in_its_shell": "s", "on_the_replaced_atom_when_undoped_percent": 1.7}, "scattering_potential_for_electrons_eV_ang3": 83.0}, "r²SCAN, a meta-GGA": {"k_mesh": "6×6×6, shifted off Γ", "spin": "It was run without spin.", "outcome": "It gives no free carriers.", "gap_change_eV": -0.041, "conduction_edge": {"shift_eV": -0.048, "weight_kept_percent": 98, "on_the_dopant_percent": 2.3}, "valence_edge": {"shift_eV": -0.006, "weight_kept_percent": 99, "on_the_dopant_percent": 0.4}, "conduction_band_at_the_level_that_one_electron_for_each_dopant_would_reach": {"slope_over_the_undoped_band's": 1.0, "at_each_pair_of_k_points": [1.0, 1.0], "with_only_the_seven_nearest_put_down_to_the_array": 1.0, "with_the_array's_own_slowing": 1.0, "weight_kept_percent": 99, "on_the_dopant_percent": 2.7, "mostly_in_its_shell": "s", "on_the_replaced_atom_when_undoped_percent": 1.8}, "scattering_potential_for_electrons_eV_ang3": 85.0}, "TASK, a meta-GGA made for band gaps": {"k_mesh": "6×6×6, shifted off Γ", "spin": "It was run without spin.", "outcome": "It gives no free carriers.", "gap_change_eV": -0.042, "conduction_edge": {"shift_eV": -0.049, "weight_kept_percent": 99, "on_the_dopant_percent": 2.8}, "valence_edge": {"shift_eV": -0.007, "weight_kept_percent": 100, "on_the_dopant_percent": 0.4}, "conduction_band_at_the_level_that_one_electron_for_each_dopant_would_reach": {"slope_over_the_undoped_band's": 1.01, "at_each_pair_of_k_points": [1.0, 1.01], "with_only_the_seven_nearest_put_down_to_the_array": 1.0, "with_the_array's_own_slowing": 1.0, "weight_kept_percent": 99, "on_the_dopant_percent": 3.2, "mostly_in_its_shell": "s", "on_the_replaced_atom_when_undoped_percent": 1.5}, "scattering_potential_for_electrons_eV_ang3": 90.0}, "LAK, a meta-GGA made for gaps and bonding": {"k_mesh": "6×6×6, shifted off Γ", "spin": "It was run without spin.", "outcome": "It gives no free carriers.", "gap_change_eV": -0.044, "conduction_edge": {"shift_eV": -0.051, "weight_kept_percent": 98, "on_the_dopant_percent": 2.6}, "valence_edge": {"shift_eV": -0.006, "weight_kept_percent": 99, "on_the_dopant_percent": 0.4}, "conduction_band_at_the_level_that_one_electron_for_each_dopant_would_reach": {"slope_over_the_undoped_band's": 1.0, "at_each_pair_of_k_points": [1.0, 1.0], "with_only_the_seven_nearest_put_down_to_the_array": 1.0, "with_the_array's_own_slowing": 0.99, "weight_kept_percent": 99, "on_the_dopant_percent": 3.0, "mostly_in_its_shell": "s", "on_the_replaced_atom_when_undoped_percent": 1.7}, "scattering_potential_for_electrons_eV_ang3": 91.0}}, "run_times": ["PBEsol relaxation of a doped cell in VASP, 6 runs (64 atoms): 204 to 398 s each on 16 vCPUs (AMD EPYC, Intel Xeon).", "r²SCAN relaxation of a doped cell in VASP, 2 runs (64 atoms): 217 to 2,236 s each on 32 vCPUs (AMD EPYC, Intel Xeon).", "r²SCAN stress of the doped cell in VASP (64 atoms): 1,842 s on 32 vCPUs (Intel Xeon).", "r²SCAN stress of the undoped cell in VASP (64 atoms): 1,408 s on 32 vCPUs (AMD EPYC).", "r²SCAN bands of the doped cell in VASP (64 atoms): 1,045 s on 32 vCPUs (AMD EPYC).", "r²SCAN bands of the undoped cell in VASP (64 atoms): 1,892 s on 32 vCPUs (AMD EPYC).", "TASK bands of the doped cell in VASP (64 atoms): 1,229 s on 32 vCPUs (AMD EPYC).", "TASK bands of the undoped cell in VASP (64 atoms): 2,038 s on 32 vCPUs (AMD EPYC).", "LAK bands of the doped cell in VASP (64 atoms): 1,375 s on 32 vCPUs (Intel Xeon).", "LAK bands of the undoped cell in VASP (64 atoms): 1,748 s on 32 vCPUs (AMD EPYC).", "HSE06 bands of the doped cell in VASP (64 atoms): 7,841 s on 32 vCPUs (AMD EPYC).", "HSE06 bands of the undoped cell in VASP (64 atoms): 7,556 s on 32 vCPUs (Intel Xeon)."]}